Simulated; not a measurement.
{"formula": "Sr2Cu3O4Cl2", "space_group": "I4/mmm", "property": "electronic permittivity and Born charges", "method": {"name": "HSE06 perturbation theory, with the ions held, on the structure from r²SCAN, in its magnetic order and averaged over that order's domains", "program": "dft", "known_error": "In our tests of HSE06 on 15 magnetic insulators, beside four in which it gave no value or didn't finish, the electronic permittivity was typically 6% from the measured one, and no crystal's mean error was much over 10%, except in two compounds of Eu, whose values were 20 and 51% too high."}, "notes": ["The indices and the reflectance, at normal incidence, hold well below the gap and above the vibrations, and the polarisability is by Clausius and Mossotti's relation. A single permittivity is a mean over directions, and the single index and the reflectance follow from the mean electronic permittivity. The principal indices are listed lowest first, and the birefringence is their spread.", "Tensors have x along a and y in the plane of a and b, and a Born tensor is that of the atom at its site's listed position, with a row for each direction of the field. An element's sites are numbered in the structure's order.", "The structure's stability wasn't tested in HSE06.", "The remaining notes are on the crystal's structure and ground state.", "r²SCAN can choose the wrong magnetic order, or give one to a crystal that really has none."], "caution": "Some of these results are doubtful; see the notes after them.", "values": {"electronic_permittivity": 3.61, "refractive_index": 1.9, "principal_refractive_indices": [1.721, 1.982, 1.982], "birefringence": 0.261, "reflectance_below_the_gap": 0.096, "electronic_polarisability_Å3_per_formula_unit": 21.0, "electronic_permittivity_tensor": [[3.93, 0, 0], [0, 3.93, 0], [0, 0, 2.96]], "born_charges_e": [{"site": "Sr", "mean": 2.51, "tensor": [[2.52, 0, 0], [0, 2.52, 0], [0, 0, 2.49]]}, {"site": "Cu1", "mean": 1.72, "tensor": [[2.34, 0, 0], [0, 2.34, 0], [0, 0, 0.49]]}, {"site": "Cu2", "mean": 1.97, "tensor": [[2.34, 0, 0], [0, 2.63, 0], [0, 0, 0.94]]}, {"site": "O", "mean": -2.04, "tensor": [[-2.47, 0.29, 0], [0.29, -2.47, 0], [0, 0, -1.17]]}, {"site": "Cl", "mean": -1.27, "tensor": [[-1.23, 0, 0], [0, -1.23, 0], [0, 0, -1.34]]}]}, "structure": {"cell": {"a": 5.442, "c": 12.76}, "sites": [["Sr", "4e", 0, 0, 0.3622], ["Cu", "2a", 0, 0, 0], ["Cu", "4c", 0, 0.5, 0], ["O", "8h", 0.2515, 0.2515, 0], ["Cl", "4d", 0, 0.5, 0.25]], "relaxed_in": "r²SCAN", "starting_structure": "a measured one from the Crystallography Open Database"}, "ground_state": {"method": "r²SCAN", "program": "dft", "energy_above_hull_meV_per_atom": 23, "magnetic_order": "ferrimagnetic", "kind_of_order_is_decided_in_this_method": false}, "notes_on_the_results": {"notes": ["Where the gap without exact exchange is narrow or closed, as it is here, HSE06's electronic permittivity can be far off.", "The remaining notes are on the crystal's structure and ground state.", "The magnetic order is undecided, since the lowest states are too close to rank with confidence.", "Without a U, the gap in r²SCAN of a compound with moments on an open d shell can be several times too narrow."]}, "run_times": {"this_property": ["HSE06 single point (11 atoms, 48 k-points, spin-polarised): 39 s on 16 vCPUs (Intel Xeon).", "HSE06 DFPT permittivity and Born charges with their ground state (11 atoms, 48 k-points, further k-points of its own for the field's response, spin-polarised): 3.8 min on 32 vCPUs (Intel Xeon).", "Together these used 2.2 vCPU-hours."]}}